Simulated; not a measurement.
{"material": "amorphous Sn₀.₆Nb₀.₄O₂.₂ on monolayer WS₂", "family": "amorphous insulators on monolayer channels", "design": {"channel": "WS2", "host": "Sn", "guest": "Nb", "share": 0.4, "nitrogen": 0}, "what": "one periodic stack of amorphous Sn₀.₆Nb₀.₄O₂.₂ and monolayer WS₂, with two interfaces", "formula": "Nb14Sn21W12H8O81S24", "method": "A stack is periodic, with one perfect trigonal prismatic sheet of 12 formula units between the two faces of a film of the insulator. The film was melted and quenched alone by the learned potential PET-MAD, with every mass set to 25 u, and four hydrogens on each face, which extra anions balance (two H₂O in an oxide). Restraints kept it within 21 Å, the anions apart, and each hydrogen on an anion near its face. That potential, with D3's dispersion, laid the sheet on the film and set the stack's height. Then r²SCAN+rVV10 relaxed its atoms for up to about eight steps at Γ, and r²SCAN at one other k-point lined up the sheet and the film's middle by the potentials at their atoms. The insulator's edges are medians over 6 cells of the glass alone, which PET-MAD quenched and r²SCAN relaxed. They are from PBE0 with 1/ε∞ of exact exchange, in one snapshot of PET-MAD's zero-point and 300 K vibrations. The sheet is cut from the 2H crystal, as r²SCAN+rVV10 relaxes that. Its edges are the free sheet's in HSE06, each moved as spin–orbit coupling moves r²SCAN's. The code is our DFT code, but for the crystal, the spin–orbit shifts and the glass's ε∞, which are VASP's.", "check_against_measurements": {"summary": "This method failed its check, against 20 barriers for holes by photoemission on MoS₂ and WS₂ of one or more layers. A change of insulator was 1.31 eV off (root mean square), where 0.5 was allowed and predicting no change gives 1.28. The values were 1.0 eV off, and the worst, one each of TiO₂ and ZnO, 2.5 eV. Three changes of channel on silica were 0.95 eV off, against 0.57. Six conduction edges by internal photoemission were from 0.4 eV too low to 1.4 eV too high. These figures are from before hydrogen was tethered to the anions in the melt. The channel's gap, which the barrier for electrons subtracts, is unchecked, as are the density, the permittivity and the bonds.", "properties": {}}, "caveats": ["The barriers rest on the dipoles of the film's faces, which the potential and the assumed amount of hydrogen set, and the standard errors leave that out. The potential feels no long-range field, and nothing keeps a film unpolarised. So a stack's barriers are for the film's middle, between faces whose own can differ by 2 eV. An insulator that is grown on a sheet may meet it quite differently, and its screening of the sheet's gap isn't included.", "A stack has a gap if r²SCAN gives it over 0.3 eV at its one k-point. The others are averaged in, and the mean is unsound if they are the majority.", "By our own rule, a cell is partly crystallised if its cations' strongest Bragg peak is over half a perfect crystal's. Glassy ones have 0.15 to 0.4 of it, and some lie between.", "The hybrid's gaps of these glasses can miss those of real films by about 2 eV either way. Silica's is 9.9 eV against a measured 8.9 (Afanas'ev and Stesmans, 2000).", "The quick quench leaves defects in some films, such as molecules of water, or silicon with under four anions."], "this_stack": {"electron_barrier_ev": -0.269, "hole_barrier_ev": 2.503, "r2scan_gap_at_one_k_point_ev": 1.847}, "mean_of_all_stacks": {"electron_barrier_ev": -0.591, "hole_barrier_ev": 2.825, "percent_with_a_gap": 87.5}, "partly_crystallised": false, "strongest_bragg_peak_of_the_cations": 0.258, "closest_pair_across_without_hydrogen": {"atoms": "S–O", "angstrom": 2.86}, "hydrogens_on_no_anion": 0, "oxygens_with_two_or_more_hydrogens": 1, "quench_ps": 15.0, "structure_from_learned_potential": {"lattice_angstrom": [[10.97, 0.0, 0.0], [-5.485, 9.5, 0.0], [0.0, 0.0, 25.459]], "sites_fractional": [["W", 0.1414, 0.6674, 0.0686], ["S", 0.8083, 0.3342, 0.0068], ["S", 0.8082, 0.335, 0.1295], ["W", 0.3081, 0.0003, 0.0688], ["S", 0.9753, 0.6677, 0.0072], ["S", 0.9735, 0.6674, 0.1296], ["W", 0.141, 0.1677, 0.0687], ["S", 0.8083, 0.8342, 0.0066], ["S", 0.8058, 0.8328, 0.128], ["W", 0.3074, 0.5004, 0.068], ["S", 0.9751, 0.1674, 0.0068], ["S", 0.9741, 0.1673, 0.1298], ["W", 0.4752, 0.8339, 0.069], ["S", 0.141, 0.5015, 0.0069], ["S", 0.1414, 0.5009, 0.1297], ["W", 0.4742, 0.334, 0.0674], ["S", 0.1422, 0.0017, 0.0079], ["S", 0.1408, 0.0003, 0.13], ["W", 0.6396, 0.6667, 0.0671], ["S", 0.3071, 0.3333, 0.0066], ["S", 0.3092, 0.3349, 0.1294], ["W", 0.8078, 0.0014, 0.068], ["S", 0.4735, 0.6681, 0.0064], ["S", 0.4746, 0.6662, 0.1294], ["W", 0.642, 0.1672, 0.0683], ["S", 0.3093, 0.8339, 0.0082], ["S", 0.3079, 0.8341, 0.1303], ["W", 0.8077, 0.5006, 0.0679], ["S", 0.474, 0.1657, 0.0069], ["S", 0.4755, 0.1686, 0.1292], ["W", 0.9748, 0.8341, 0.0681], ["S", 0.6417, 0.5005, 0.0059], ["S", 0.6398, 0.5015, 0.1277], ["W", 0.9747, 0.3338, 0.0683], ["S", 0.6403, 0.9997, 0.0069], ["S", 0.6418, 0.001, 0.1299], ["O", 0.3321, 0.6113, 0.7742], ["O", 0.2564, 0.731, 0.395], ["O", 0.1889, 0.9038, 0.3209], ["O", 0.6135, 0.8037, 0.2413], ["O", 0.004, 0.0294, 0.4376], ["Nb", 0.9616, 0.6443, 0.6164], ["Sn", 0.9049, 0.0934, 0.3854], ["O", 0.5838, 0.681, 0.587], ["O", 0.8805, 0.7123, 0.8221], ["O", 0.7949, 0.046, 0.3101], ["O", 0.5569, 0.3674, 0.5481], ["O", 0.4237, 0.7516, 0.502], ["O", 0.144, 0.754, 0.8103], ["Nb", 0.724, 0.4031, 0.5184], ["O", 0.1632, 0.5832, 0.4852], ["O", 0.3509, 0.4546, 0.3088], ["O", 0.769, 0.4614, 0.7479], ["Sn", 0.1112, 0.4056, 0.4447], ["Sn", 0.4628, 0.662, 0.2891], ["Nb", 0.4899, 0.9695, 0.6271], ["O", 0.4024, 0.7739, 0.6125], ["O", 0.6177, 0.236, 0.4634], ["O", 0.9935, 0.7355, 0.4083], ["O", 0.922, 0.8427, 0.2413], ["O", 0.8508, 0.4264, 0.6418], ["Sn", 0.671, 0.0907, 0.4879], ["O", 0.1652, 0.0068, 0.8011], ["O", 0.1623, 0.2886, 0.5024], ["O", 0.2283, 0.9439, 0.4366], ["O", 0.0261, 0.7615, 0.7167], ["O", 0.3696, 0.277, 0.4386], ["Nb", 0.3043, 0.3452, 0.3697], ["O", 0.8099, 0.5294, 0.3337], ["Nb", 0.0207, 0.3658, 0.7603], ["O", 0.3336, 0.8154, 0.7053], ["O", 0.183, 0.8607, 0.9154], ["Nb", 0.4408, 0.8212, 0.7931], ["O", 0.5689, 0.0324, 0.5647], ["Nb", 0.1971, 0.9649, 0.5659], ["O", 0.4615, 0.9648, 0.4647], ["O", 0.1191, 0.6326, 0.622], ["Nb", 0.9718, 0.104, 0.5127], ["O", 0.3076, 0.4797, 0.4143], ["O", 0.6821, 0.2489, 0.3067], ["O", 0.9088, 0.9167, 0.3497], ["O", 0.0431, 0.8402, 0.6116], ["O", 0.2687, 0.2371, 0.6058], ["O", 0.3389, 0.1185, 0.5209], ["O", 0.543, 0.4342, 0.6582], ["Sn", 0.3668, 0.1142, 0.3091], ["O", 0.7275, 0.4803, 0.2283], ["O", 0.8919, 0.9612, 0.768], ["Sn", 0.2228, 0.8957, 0.7433], ["O", 0.9687, 0.1831, 0.5795], ["O", 0.7583, 0.853, 0.6663], ["O", 0.0605, 0.0048, 0.5367], ["Sn", 0.3036, 0.807, 0.3212], ["O", 0.5414, 0.5833, 0.8187], ["Nb", 0.4078, 0.632, 0.5554], ["O", 0.5559, 0.2107, 0.6785], ["O", 0.405, 0.9696, 0.7865], ["O", 0.2272, 0.0645, 0.7055], ["Sn", 0.1061, 0.1132, 0.7536], ["Sn", 0.3843, 0.2297, 0.6678], ["Sn", 0.0684, 0.8595, 0.8561], ["O", 0.4424, 0.9896, 0.2782], ["O", 0.4737, 0.8206, 0.8607], ["O", 0.4613, 0.075, 0.3703], ["Sn", 0.7967, 0.0207, 0.7111], ["Nb", 0.6412, 0.6674, 0.6553], ["Sn", 0.1211, 0.2885, 0.6284], ["O", 0.6493, 0.636, 0.7342], ["O", 0.8785, 0.5757, 0.5512], ["O", 0.7863, 0.6141, 0.6526], ["Nb", 0.4418, 0.525, 0.756], ["O", 0.7851, 0.2807, 0.5336], ["Sn", 0.0849, 0.9373, 0.3862], ["Sn", 0.6144, 0.0453, 0.3331], ["O", 0.0924, 0.2746, 0.3754], ["O", 0.4479, 0.2615, 0.2498], ["Sn", 0.354, 0.3079, 0.5187], ["O", 0.2161, 0.1352, 0.3493], ["O", 0.4482, 0.6157, 0.6851], ["O", 0.0765, 0.548, 0.7253], ["O", 0.7128, 0.0657, 0.405], ["O", 0.9658, 0.4442, 0.8126], ["O", 0.6403, 0.0167, 0.6706], ["O", 0.356, 0.3299, 0.7385], ["O", 0.282, 0.6582, 0.273], ["Sn", 0.4159, 0.1191, 0.4426], ["O", 0.6338, 0.6355, 0.3087], ["O", 0.754, 0.5027, 0.4529], ["Sn", 0.2548, 0.62, 0.672], ["O", 0.5003, 0.8264, 0.3399], ["Nb", 0.2797, 0.778, 0.4652], ["O", 0.4783, 0.3252, 0.3463], ["O", 0.0126, 0.1283, 0.6855], ["Sn", 0.7334, 0.7645, 0.7979], ["O", 0.9735, 0.9485, 0.8952], ["O", 0.7748, 0.992, 0.5085], ["Nb", 0.7041, 0.4047, 0.6809], ["Sn", 0.9628, 0.6093, 0.7725], ["Nb", 0.8851, 0.548, 0.3989], ["O", 0.1638, 0.4065, 0.6924], ["O", 0.9845, 0.4548, 0.401], ["O", 0.1078, 0.2717, 0.792], ["O", 0.7157, 0.8304, 0.8733], ["O", 0.6256, 0.8702, 0.7671], ["O", 0.4253, 0.5092, 0.5122], ["O", 0.3415, 0.0264, 0.6219], ["Sn", 0.6266, 0.4415, 0.2957], ["O", 0.8516, 0.2174, 0.7368], ["O", 0.2045, 0.827, 0.53], ["Sn", 0.7809, 0.8511, 0.2865], ["O", 0.2537, 0.494, 0.5984], ["O", 0.9327, 0.2217, 0.4595], ["H", 0.4738, 0.2294, 0.2183], ["H", 0.8904, 0.8325, 0.2053], ["H", 0.7663, 0.2846, 0.2858], ["H", 0.813, 0.5702, 0.2319], ["H", 0.249, 0.8342, 0.902], ["H", 0.0328, 0.0089, 0.923], ["H", 0.8085, 0.8978, 0.8895], ["H", 0.6313, 0.8425, 0.8771]]}, "structure_after_r2scan": {"lattice_angstrom": [[10.97, 0.0, 0.0], [-5.485, 9.5, 0.0], [0.0, 0.0, 25.459]], "sites_fractional": [["W", 0.1079, 0.6325, 0.0701], ["S", 0.7743, 0.299, 0.0083], ["S", 0.7737, 0.2997, 0.1317], ["W", 0.2745, 0.965, 0.0699], ["S", 0.9413, 0.6324, 0.0082], ["S", 0.9405, 0.6322, 0.1313], ["W", 0.1071, 0.1328, 0.0701], ["S", 0.7737, 0.7992, 0.0083], ["S", 0.773, 0.7973, 0.1308], ["W", 0.2739, 0.4657, 0.07], ["S", 0.9402, 0.1324, 0.0085], ["S", 0.9405, 0.1324, 0.132], ["W", 0.4416, 0.799, 0.0709], ["S", 0.1072, 0.4658, 0.0084], ["S", 0.1075, 0.4657, 0.1318], ["W", 0.4398, 0.2985, 0.069], ["S", 0.108, 0.9668, 0.0088], ["S", 0.1083, 0.9661, 0.1312], ["W", 0.6062, 0.6312, 0.0695], ["S", 0.2728, 0.299, 0.008], ["S", 0.2743, 0.299, 0.1315], ["W", 0.7739, 0.9659, 0.0702], ["S", 0.4402, 0.6328, 0.0084], ["S", 0.4407, 0.6312, 0.1321], ["W", 0.608, 0.1323, 0.0699], ["S", 0.2763, 0.7984, 0.0092], ["S", 0.2741, 0.799, 0.1322], ["W", 0.7736, 0.4657, 0.0697], ["S", 0.4407, 0.1311, 0.008], ["S", 0.4411, 0.1327, 0.1311], ["W", 0.941, 0.7988, 0.0696], ["S", 0.607, 0.4654, 0.0075], ["S", 0.6051, 0.464, 0.1304], ["W", 0.9405, 0.2991, 0.0702], ["S", 0.6073, 0.965, 0.0085], ["S", 0.6083, 0.9668, 0.1321], ["O", 0.3502, 0.6045, 0.7669], ["O", 0.2693, 0.7476, 0.3968], ["O", 0.2067, 0.9282, 0.3222], ["O", 0.6271, 0.8252, 0.2431], ["O", 0.0207, 0.054, 0.437], ["Nb", 0.9771, 0.6646, 0.6259], ["Sn", 0.9244, 0.119, 0.3841], ["O", 0.5733, 0.6824, 0.5833], ["O", 0.881, 0.7067, 0.8173], ["O", 0.8126, 0.0705, 0.3091], ["O", 0.5704, 0.3859, 0.5548], ["O", 0.4643, 0.7829, 0.4966], ["O", 0.1394, 0.7481, 0.806], ["Nb", 0.7429, 0.4326, 0.5245], ["O", 0.2175, 0.6033, 0.4965], ["O", 0.3718, 0.4798, 0.311], ["O", 0.761, 0.4592, 0.7481], ["Sn", 0.1306, 0.425, 0.4513], ["Sn", 0.4814, 0.6866, 0.2921], ["Nb", 0.5072, 0.9837, 0.6219], ["O", 0.4109, 0.7906, 0.6049], ["O", 0.6392, 0.2662, 0.465], ["O", 0.0035, 0.7645, 0.4108], ["O", 0.9425, 0.8787, 0.2407], ["O", 0.8657, 0.4409, 0.648], ["Sn", 0.7021, 0.1273, 0.4872], ["O", 0.1684, 0.0008, 0.7982], ["O", 0.1745, 0.2977, 0.505], ["O", 0.2524, 0.9719, 0.4346], ["O", 0.0212, 0.7409, 0.7092], ["O", 0.3858, 0.2999, 0.4406], ["Nb", 0.3235, 0.3694, 0.3717], ["O", 0.8207, 0.5392, 0.3418], ["Nb", 0.0214, 0.3563, 0.7602], ["O", 0.3335, 0.8037, 0.7052], ["O", 0.1601, 0.8354, 0.914], ["Nb", 0.448, 0.816, 0.786], ["O", 0.5939, 0.0576, 0.5617], ["Nb", 0.2082, 0.9726, 0.5621], ["O", 0.4862, 0.9928, 0.4636], ["O", 0.1314, 0.6469, 0.6246], ["Nb", 0.9832, 0.1133, 0.5125], ["O", 0.3217, 0.5008, 0.4158], ["O", 0.6997, 0.272, 0.3033], ["O", 0.9298, 0.9445, 0.349], ["O", 0.0614, 0.857, 0.6113], ["O", 0.2789, 0.2438, 0.6054], ["O", 0.3556, 0.1346, 0.5211], ["O", 0.5274, 0.4323, 0.6741], ["Sn", 0.3851, 0.1396, 0.31], ["O", 0.7418, 0.5146, 0.2307], ["O", 0.9016, 0.9538, 0.7629], ["Sn", 0.2216, 0.8844, 0.741], ["O", 0.9739, 0.1855, 0.5798], ["O", 0.7709, 0.8612, 0.657], ["O", 0.0718, 0.0102, 0.5335], ["Sn", 0.3216, 0.8323, 0.3233], ["O", 0.5473, 0.5581, 0.8076], ["Nb", 0.3962, 0.6431, 0.5484], ["O", 0.5634, 0.2127, 0.6711], ["O", 0.4058, 0.9615, 0.7827], ["O", 0.2229, 0.0446, 0.7009], ["Sn", 0.1204, 0.1171, 0.7511], ["Sn", 0.3828, 0.2178, 0.6675], ["Sn", 0.0652, 0.8554, 0.8528], ["O", 0.458, 0.0126, 0.2792], ["O", 0.4694, 0.8022, 0.8536], ["O", 0.4848, 0.1055, 0.3703], ["Sn", 0.8063, 0.0172, 0.7078], ["Nb", 0.6422, 0.6764, 0.6486], ["Sn", 0.1286, 0.2923, 0.6277], ["O", 0.6577, 0.6537, 0.7273], ["O", 0.8942, 0.5948, 0.5581], ["O", 0.7707, 0.6018, 0.6455], ["Nb", 0.4487, 0.5087, 0.746], ["O", 0.8061, 0.3097, 0.5359], ["Sn", 0.1042, 0.9639, 0.3867], ["Sn", 0.634, 0.0724, 0.332], ["O", 0.1076, 0.3026, 0.3785], ["O", 0.4623, 0.2853, 0.2514], ["Sn", 0.3695, 0.3231, 0.5225], ["O", 0.2333, 0.1623, 0.3492], ["O", 0.4528, 0.6214, 0.679], ["O", 0.0826, 0.5422, 0.7268], ["O", 0.7364, 0.0996, 0.4034], ["O", 0.9598, 0.4341, 0.8111], ["O", 0.6453, 0.0125, 0.6692], ["O", 0.3309, 0.2961, 0.737], ["O", 0.2991, 0.6802, 0.2773], ["Sn", 0.4387, 0.1476, 0.443], ["O", 0.6561, 0.6648, 0.3124], ["O", 0.7661, 0.5353, 0.4603], ["Sn", 0.2571, 0.612, 0.6721], ["O", 0.5186, 0.8541, 0.3425], ["Nb", 0.3169, 0.8079, 0.465], ["O", 0.4977, 0.3504, 0.3486], ["O", 0.0227, 0.1285, 0.6832], ["Sn", 0.7376, 0.7615, 0.7929], ["O", 0.9675, 0.9443, 0.8896], ["O", 0.7874, 0.0086, 0.505], ["Nb", 0.706, 0.4092, 0.68], ["Sn", 0.9598, 0.5975, 0.7709], ["Nb", 0.8982, 0.5755, 0.4074], ["O", 0.1719, 0.4023, 0.694], ["O", 0.0046, 0.4915, 0.4185], ["O", 0.1015, 0.2605, 0.7933], ["O", 0.7058, 0.8071, 0.8689], ["O", 0.6385, 0.8763, 0.7645], ["O", 0.43, 0.5206, 0.5115], ["O", 0.3514, 0.0317, 0.6183], ["Sn", 0.6472, 0.4693, 0.2988], ["O", 0.8548, 0.2114, 0.7337], ["O", 0.2195, 0.8369, 0.5252], ["Sn", 0.7987, 0.8768, 0.2865], ["O", 0.2518, 0.4977, 0.5988], ["O", 0.9462, 0.2424, 0.4637], ["H", 0.4844, 0.2523, 0.2194], ["H", 0.9069, 0.8612, 0.2052], ["H", 0.7786, 0.3042, 0.2795], ["H", 0.8239, 0.6078, 0.2325], ["H", 0.2219, 0.8013, 0.9026], ["H", 0.0109, 0.9822, 0.9232], ["H", 0.797, 0.8777, 0.8855], ["H", 0.6208, 0.8197, 0.8715]]}, "definitions": "The barrier for holes is the channel's valence edge less the insulator's, and that for electrons is the insulator's conduction edge less the channel's. By our own rule, the glass's valence edge passes over one filled level for every 20 anions, which in oxides usually puts it 0.2 to 0.7 eV under the highest, and with nitrogen can put it further. Its conduction edge passes over up to as many empty levels that are spread over fewer than ten atoms.", "run_times": ["r²SCAN and HSE06 on the channel in our DFT code, 2 runs (3 to 12 atoms): 22 to 28 s each on 16 vCPUs (AMD EPYC, Intel Xeon).", "melt, quench and vibrations of the glass with PET-MAD, 6 runs (112 atoms): 1,135 to 2,497 s each on 4 vCPUs (AMD EPYC, Intel Xeon).", "r²SCAN relaxation of the glass in our DFT code, 6 runs (112 atoms): 429 to 969 s each on 16 vCPUs (AMD EPYC, Intel Xeon).", "levels of the glass in our DFT code, once with HSE06 and twice with dielectric-dependent PBE0, 6 runs (112 atoms): 413 to 642 s each on 16 vCPUs (AMD EPYC).", "melt and quench of the film with PET-MAD, 16 runs (124 atoms): 778 to 4,489 s each on 4 vCPUs (AMD EPYC, Intel Xeon).", "relaxation of the sheet on the film with PET-MAD and D3, 16 runs (160 atoms): 489 to 1,109 s each on 4 vCPUs (AMD EPYC).", "r²SCAN+rVV10 relaxation of the stack in our DFT code, 16 runs (160 atoms): 60 to 154 s each on 16 vCPUs (AMD EPYC, Intel Xeon)."]}